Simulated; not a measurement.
{"fragment": "Co(CO)3", "formula": "CoC3O3", "covered_by": "Si*, 18 in the cell, or 16.1 a nm²", "face": "CoSi₂(111)", "about": "Part of a network of reactions for the thermal atomic layer deposition of CoSi2 on itself. The slab was cut from the crystal at rev-vdW-DF2's lattice (a = 5.349 Å), and is 10.7 Å thick, with its lowest 50% of atoms held and Si outermost. In rev-vdW-DF2 it had the lowest surface energy of 18 endings of 9 low-index faces that aren't polar, each in its smallest cell, at chemical potentials midway between those of the film's equilibria with its two neighbouring solids. In rev-vdW-DF2's tests of this slab with Cl, CO and an adatom, a finer k-mesh than the energies' moved an energy of adsorption by up to 0.02 eV (1.6%), a wider cell (where the site was the same) by 0.01 eV (1.2%), and more held layers by 0.09 eV (7.5%), where the percentages are of those energies' mean size.", "method": "Plane-wave PAW DFT in our DFT code. rev-vdW-DF2 made the structures and vibrations, from starts that learned potentials proposed, and r²SCAN+rVV10, optB88-vdW and RPBE are single points on those structures. optB88-vdW is close kin to rev-vdW-DF2, so their agreement shows little. RPBE has no dispersion, so it binds large fragments too weakly, to the slab and to each other. A star marks what is adsorbed. Energies are electronic, with no zero-point energy unless they say so. PET-MAD ran with D3 dispersion. The slab is Co36Si72, with its lowest 54 atoms held, in a cell of 1.12 nm² by 30 Å, with a dipole correction. Its k-mesh is 2×2 shifted for structures and 3×3 shifted for energies, which are extrapolated from a Gaussian smearing of 0.2 eV. Each energy had a search for lower electronic states. rev-vdW-DF2's also tested for a magnet, and the other methods have spin only where it found one. In a bond or a structure the slab's atoms are marked (s) and the layer's (l), and z is from the slab's highest atom under the layer alone. Atoms count as bonded within 1.22 times the sum of their covalent radii plus 0.1 Å, and hollows of different stacking aren't told apart. Wavenumbers are with the slab held still, so by the reduced mass the stretch of a bond to one of its atoms is too low, by up to about half where that atom is much the lighter. The layer is held still too, so the stretch of a heavy atom's bond to one of its light atoms can be several times too low. The layer serves as the surface. Its atoms stay near their places in the lowest arrangement found in which all touch the slab, and none of the slab's moves by over about 1.8 Å. Each energy is taken against that layer alone. Whatever the equation names is added to the whole layer. Whether such a layer would form, or last at a process's temperature, isn't tested here.", "the_layer_alone_in_rev-vdW-DF2": {"copies_by_their_bonds": {"Si to 1 Si": 9, "Si to 1 Co and 3 Si": 9}, "contacts_of_bonding_length_between_copies": {"Si–Si": 27}}, "known_errors": ["Against 9 binding energies of H, O and small molecules on Ru, Rh and Ir, derived from measurements, the mean absolute error was 0.33 eV (29% of the mean size) in rev-vdW-DF2, 0.49 (43%) in r²SCAN+rVV10, 0.33 (29%) in optB88-vdW and 0.29 (25%) in RPBE. In rev-vdW-DF2, all of them were too strong. RPBE's error is mostly that of NH₃ and two alkanes, which it binds too weakly or not at all. In rev-vdW-DF2, 7 differences between them of over 0.2 eV (0.61 on average) were 25% off, and 100% had the right sign. So rev-vdW-DF2 missed our pass mark (0.2 eV and 25%, with differences under 50% off and 85% right in sign). Trends between faces are barely tested. No measured case had a halogen, a precursor or a large ligand, or was on Mo or a compound.", "In all 26 whole reactions that were checked against tabulated enthalpies (of metal halides, carbonyls and RuO₄), all four methods put the way from the gaseous precursor to the film too far uphill, by a mean 1.6 to 1.9 eV a molecule (47% to 57% of the mean size). Their spread doesn't show this error, and how it's shared among the steps is unknown.", "That check is of clean faces. Among spectators only two values were checked, water's binding among O on Ru and CO's barrier to burning among O on Rh (with 0.44 of a layer, against the measured 0.5), and the mean absolute error was 0.18 eV (20% of the mean size) in rev-vdW-DF2, 0.33 (37%) in r²SCAN+rVV10, 0.18 (21%) in optB88-vdW and 0.27 (30%) in RPBE. These are too few for a pass.", "A lower arrangement may exist. A fragment that is no step's reactant has seldom had such a start.", "Of 161 random states and tops on covered faces, a search twice as long from another seed found one lower by over 0.1 eV for 29 (18%), by 1.12 eV at most, and only a higher one for 25. It found one for 1 of the 2 that had none.", "In 14 random cases with no spin in the narrower cells, VASP's r²SCAN+rVV10 gave the saddles' heights over their two ends within 0.008 eV of this program's on average (1.0% of their mean size), and 0.04 eV at worst."], "search": "The learned potential PET-MAD relaxed 112 starts, and then 96 changes to the lowest. Another learned potential relaxed the lowest again, with more starts. DFT relaxed 5 of the proposed structures.", "reaction": "Co(solid) + 3 CH4(g) + 3 H2O(g) → Co(CO)3* + 9 H2(g)", "its_energy_eV": {"covered": {"rev-vdW-DF2": 5.12, "r²SCAN+rVV10": 5.9, "optB88-vdW": 4.88, "RPBE": 6.01, "range": "1.13 eV, 21% of their mean size (1.02 eV without RPBE)", "signs": "agree"}, "clean": {"rev-vdW-DF2": 4.41, "r²SCAN+rVV10": 5.37, "optB88-vdW": 4.08, "RPBE": 5.31}}, "rise_from_the_clean_face_eV": {"rev-vdW-DF2": 0.72, "r²SCAN+rVV10": 0.53, "optB88-vdW": 0.79, "RPBE": 0.69, "range": "0.26 eV, 38% of their mean size (0.26 eV without RPBE)", "signs": "agree"}, "in_rev-vdW-DF2": {"bonded": "Co to 4 Si; C to 1 Si (×2)", "bonded_on_the_clean_face": "Co to 1 Co and 3 Si", "bonds_to_the_slab_Å": {"Co1–Si(l)": [2.38, 2.47, 2.55, 2.55], "C2–Si(l)": [2.04], "C6–Si(l)": [2.04]}, "own_bonds_Å": {"Co1–C2": 1.84, "C2–O3": 1.18, "Co1–C4": 1.76, "C4–O5": 1.15, "Co1–C6": 1.84, "C6–O7": 1.18}, "bader_charge_e": -0.97, "bader_charges_e": {"Co1": 0.34, "C2": 0.48, "O3": -1.05, "C4": 0.92, "O5": -1.08, "C6": 0.47, "O7": -1.05}, "work_function_eV": {"the_layer_alone": 5.13, "with_it": 5.36}, "wavenumbers_cm-1": "31 55 56 79 106 113 132 183 197 311 348 370 450 459 468 506 520 555 1814 1840 2012", "structure_Å": "Co1 0.00 0.00 3.77; C2 -1.61 -0.59 4.45; O3 -2.28 -0.73 5.41; C4 1.03 -0.68 5.02; O5 1.64 -1.09 5.91; C6 -0.16 1.70 4.47; O7 -0.27 2.35 5.44; Si(l) -0.07 0.05 1.39; Si(l) -0.02 2.21 2.50; Si(l) -1.93 -1.08 2.50; Si(l) 1.83 -1.05 2.48"}, "doubts": ["Some of these results are doubtful; see the notes after them."], "notes_on_the_results": {"doubts": ["In rev-vdW-DF2 3 of 5 starts of Co(CO)3* on the clean face didn't stay as they were. The lowest of those became Co(CO)2* + CO*, 0.51 eV below the given state, which may be short-lived."]}, "run_times": ["a search for a fragment's layers with the learned potential PET-MAD (134 atoms): 4,875 s on 16 vCPUs (AMD EPYC).", "anneals by molecular dynamics, and relaxations with a learned potential, and not DFT (126 atoms): 145 s on one shared H100.", "relaxations with a learned potential, and not DFT, 2 runs (126 to 133 atoms): 2 to 35 s each on one shared H100.", "rev-vdW-DF2 relaxation of a slab in our DFT code, 8 runs (126 to 133 atoms): 55 to 954 s each on 16 vCPUs (AMD EPYC, Intel Xeon).", "rev-vdW-DF2 single point on a slab in our DFT code, with a search for lower electronic states, 5 runs (126 to 133 atoms): 33 to 470 s each on 16 vCPUs (AMD EPYC).", "a search for a fragment's poses with the learned potential PET-MAD (133 atoms): 1,590 s on 16 vCPUs (AMD EPYC).", "r²SCAN+rVV10 single point on a slab in our DFT code, with a search for lower electronic states, 2 runs (126 to 133 atoms): 220 to 267 s each on 16 vCPUs (AMD EPYC).", "optB88-vdW single point on a slab in our DFT code, with a search for lower electronic states, 2 runs (126 to 133 atoms): 60 to 64 s each on 16 vCPUs (AMD EPYC).", "RPBE single point on a slab in our DFT code, with a search for lower electronic states, 2 runs (126 to 133 atoms): 57 to 60 s each on 16 vCPUs (AMD EPYC).", "rev-vdW-DF2 force constants of an adsorbate by finite differences in our DFT code, 2 runs (133 atoms): 426 to 1,205 s each on 16 vCPUs (AMD EPYC, Intel Xeon)."]}